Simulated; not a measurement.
{"formula": "Tl2RhF5", "space_group": "C2/c", "property": "spin–orbit splittings at the band edges", "method": {"name": "r²SCAN with spin–orbit coupling", "program": "our DFT code", "known_error": "In our tests on 11 semiconductors with no atom heavier than tellurium, r²SCAN's split-off energies were typically 5% under the measured ones (in Carrier and Wei, arXiv:cond-mat/0403409), while its gaps are usually too narrow, and its spin splittings have had only one test against measurement (Sakano et al., arXiv:1205.3005)."}, "notes": ["The bands, and so the gap, were made self-consistent with spin–orbit coupling, with no atom moved.", "The crystal has an inversion, which with time reversal keeps every level twofold, so no band's spins are split.", "The remaining notes are on the crystal's structure and ground state.", "In our tests on compounds of Rh, Ir, Pd, Pt or Au with oxygen or a halogen, the gap in r²SCAN was typically 30 to 50% narrower than HSE06's, which may itself be too wide."], "structure": {"cell": {"a": 13.608, "b": 6.192, "c": 7.565, "beta": 121.21}, "sites": [["Tl", "8f", 0.1641, 0.4989, 0.4804], ["Rh", "4a", 0, 0, 0], ["F", "4e", 0, 0.8843, 0.25], ["F", "8f", 0.0486, 0.2918, 0.1193], ["F", "8f", 0.1607, 0.1014, 0.6229]], "relaxed_in": "r²SCAN", "starting_structure": "a guess, made by putting other elements into another crystal's structure, and relaxing or resizing it with learned potentials"}, "values": {"r²SCAN_gap_without_the_coupling_eV": 1.32, "r²SCAN_gap_with_the_coupling_eV": 1.3, "valence_top_at": "Γ", "conduction_bottom_at": "Γ", "valence_spin_splitting_meV": 0, "valence_spin_splitting_coefficient_α_eV_Å": 0, "conduction_spin_splitting_meV": 0, "conduction_spin_splitting_coefficient_α_eV_Å": 0}, "ground_state": {"method": "r²SCAN", "program": "our DFT code", "energy_above_hull_meV_per_atom": 2, "magnetic_order": "none"}, "notes_on_the_results": {"notes": ["Without the coupling, neither edge is a threefold level that lies clear of the other bands, so no split-off energy is given.", "The remaining notes are on the crystal's structure and ground state.", "An estimate puts this formula's other structure higher. It rests on a stored DFT result in VASP's r²SCAN, shifted by a fit to the scale of our DFT code's r²SCAN. Only the shift depends on a structure that a learned potential relaxed."]}, "run_times": {"this_property": ["Our DFT code, r²SCAN+SOC single point with band energies (16 atoms, 36 k-points, with a search for the band edges over many further k-points): 18 s on 16 vCPUs (Intel Xeon)."]}}